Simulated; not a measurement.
{"formula": "SnP2O6", "space_group": "P2_1/c", "property": "spin–orbit splittings at the band edges", "method": {"name": "r²SCAN with spin–orbit coupling", "program": "dft", "known_error": "In our tests on 11 semiconductors with no atom heavier than tellurium, r²SCAN's split-off energies were typically 5% under the measured ones (in Carrier and Wei, arXiv:cond-mat/0403409), while its gaps are usually too narrow, and its spin splittings have had only one test against measurement (Sakano et al., arXiv:1205.3005)."}, "notes": ["The bands, and so the gap, were made self-consistent with spin–orbit coupling, with no atom moved.", "The crystal has an inversion, which with time reversal keeps every level twofold, so no band's spins are split.", "Coordinates of k are in the reciprocal axes of the conventional cell.", "The remaining notes are on the crystal's structure and ground state.", "The gap in r²SCAN+rVV10 is typically 20 to 30% too narrow, by our tests."], "structure": {"cell": {"a": 5.459, "b": 12.865, "c": 7.387, "beta": 93.21}, "sites": [["Sn", "4e", 0.1204, 0.0637, 0.2295], ["P", "4e", 0.37, 0.6412, 0.9828], ["P", "4e", 0.4668, 0.6463, 0.6013], ["O", "4e", 0.1405, 0.5857, 0.9231], ["O", "4e", 0.2989, 0.555, 0.5744], ["O", "4e", 0.2986, 0.1521, -0.0101], ["O", "4e", 0.2963, 0.7445, 0.5445], ["O", "4e", 0.4717, 0.0935, 0.3673], ["O", "4e", 0.466, 0.162, 0.6865]], "relaxed_in": "r²SCAN+rVV10", "starting_structure": "a calculated one from the Alexandria database"}, "values": {"r²SCAN_gap_without_the_coupling_eV": 4.8, "r²SCAN_gap_with_the_coupling_eV": 4.77, "valence_top_at": "near k = (0.33, 0.02, −0.15)", "conduction_bottom_at": "near k = (0.08, 0, 0.29)", "valence_spin_splitting_meV": 0, "valence_spin_splitting_coefficient_α_eV_Å": 0, "conduction_spin_splitting_meV": 0, "conduction_spin_splitting_coefficient_α_eV_Å": 0}, "ground_state": {"method": "r²SCAN+rVV10", "program": "dft", "energy_above_hull_meV_per_atom": 21, "magnetic_order": "none"}, "notes_on_the_results": {"notes": ["Without the coupling, neither edge is a threefold level that lies clear of the other bands, so no split-off energy is given."]}, "run_times": {"this_property": ["r²SCAN single point (36 atoms, 24 k-points): 17 s on 4 vCPUs (AMD EPYC).", "r²SCAN single point (36 atoms, 80 k-points): 15 s on 16 vCPUs (AMD EPYC).", "r²SCAN single point with band energies, 3 runs (36 atoms, 24 k-points): from 15 s (bands at 34 k-points) to 24 s (bands at 80 k-points) on 16 vCPUs (AMD EPYC), summing to 57 s.", "r²SCAN+SOC single point with band energies (36 atoms, 24 k-points, with a search for the band edges over many further k-points): 25 s on 16 vCPUs (AMD EPYC).", "Together these used 27 vCPU-minutes."]}}